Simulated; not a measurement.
{"formula": "NaTlMg2F6", "space_group": "P4/mmm", "property": "relaxed structure and formation energy", "method": {"name": "r²SCAN", "program": "our DFT code", "known_error": "On oxides and halides in our tests, it missed measured formation enthalpies by 0.07 eV per atom and volumes by 1% on average. Its competing phases and elements may have used any of our builds. Put on one zero, their energies agreed within 0.13 meV per atom in nine of ten, but about one magnetic run in fifty ended in another state."}, "notes": ["A learned potential took the relaxation's first steps, and DFT finished it. No distortion of lower symmetry was looked for, except any that an order of spins or orbitals brings, so the crystal may be unstable against one.", "The values with spin–orbit coupling rest on a further run, with no atom moved. All the others leave it out. In our tests on six compounds, our DFT code and VASP differed by 0.01 eV per atom on average in the coupling's effect on the formation energy.", "The hull is built from a list of measured and predicted phases of these elements, in the same method. Most of those were relaxed by a learned potential and then loosely by DFT, which in a few left the potential's cell as it was.", "Without spin–orbit coupling, which lowers free atoms of Tl, Pb, Bi and Po, the cohesive energy is too high.", "A label such as F1 counts that element's sites, in the structure's order.", "The formation energy is relative to bcc Na, hcp Tl, hcp Mg and F₂ molecules.", "Our list of phases has no other structure of this formula, so none was compared.", "Without spin–orbit coupling, the gap in r²SCAN of a halide of Tl or Pb is typically about 10% too narrow.", "With spin–orbit coupling a gap in r²SCAN is usually too narrow, so it needn't be nearer the real one than the gap without."], "values": {"formation_energy_eV_per_atom": -3.264, "energy_above_hull_meV_per_atom": 27, "cohesive_energy_eV_per_atom": 4.45, "band_gap_eV": 5.02, "gap_is_direct": true, "least_direct_gap_eV": 5.02, "density_g_per_cm3": 5.12, "volume_Å3_per_atom": 12.66, "magnetic_order": "none", "formation_energy_with_spin_orbit_eV_per_atom": -3.244, "band_gap_with_spin_orbit_eV": 4.7, "least_direct_gap_with_spin_orbit_eV": 4.7, "dimensions_of_bonding": 3, "is_polar": false, "nearest_neighbours_Å": {"Mg–F": 1.93, "Na–F": 2.73, "Tl–F": 2.82}, "neighbours": {"Na": "12 F (8 at 2.73 and 4 at 2.82 Å) [NaF₁₂ cuboctahedron]", "Tl": "12 F (4 at 2.82 and 8 at 2.91 Å) [TlF₁₂ cuboctahedron]", "Mg": "6 F (1 at 1.93, 4 at 1.99 and 1 at 2.05 Å) [MgF₆ octahedron]", "F1": "2 Mg at 1.93 Å (180° apart) and 4 Na at 2.82 Å", "F2": "2 Mg at 2.05 Å (180° apart) and 4 Tl at 2.82 Å", "F3": "2 Mg at 1.99 Å (176° apart), 2 Na at 2.73 Å and 2 Tl at 2.91 Å"}, "shortest_distances_of_other_pairs_Å": {"Na–Mg": 3.42, "Tl–Mg": 3.49, "Mg–Mg": 3.87, "Na–Na": 3.98, "Tl–Tl": 3.98, "Na–Tl": 3.99}, "lowest_mixture_of_other_formulas": [{"formula": "NaMgF3", "space_group": "Pnma", "share_of_atoms": 0.5, "formation_energy_eV_per_atom": -3.513, "structure_is_from": "the Materials Project"}, {"formula": "TlMgF3", "space_group": "Pm-3m", "share_of_atoms": 0.5, "formation_energy_eV_per_atom": -3.069, "structure_is_from": "the Materials Project"}], "energy_above_that_mixture_meV_per_atom": 27}, "structure": {"cell": {"a": 3.984, "c": 7.974}, "sites": [["Na", "1a", 0, 0, 0], ["Tl", "1b", 0, 0, 0.5], ["Mg", "2h", 0.5, 0.5, 0.2424], ["F", "1c", 0.5, 0.5, 0], ["F", "1d", 0.5, 0.5, 0.5], ["F", "4i", 0, 0.5, 0.2342]], "relaxed_in": "r²SCAN", "before_relaxation": {"source": "a calculated one, made by putting other elements into a structure from the Materials Project or the Crystallography Open Database and relaxing it with the learned potential PET-OMat", "space_group": "P4/mmm", "cell": {"a": 4.052, "c": 8.099}, "sites": [["Na", "1a", 0, 0, 0], ["Tl", "1b", 0, 0, 0.5], ["Mg", "2h", 0.5, 0.5, 0.2423], ["F", "1c", 0.5, 0.5, 0], ["F", "1d", 0.5, 0.5, 0.5], ["F", "4i", 0, 0.5, 0.2341]]}}, "notes_on_the_results": {"notes": ["Through its 12 F, Na shares faces with 4 Na, 2 Tl and 8 Mg, and corners with 4 Na and 8 Tl. Through its 12 F, Tl shares faces with 2 Na, 4 Tl and 8 Mg, and corners with 8 Na and 4 Tl. Through its 6 F, Mg shares faces with 4 Na and 4 Tl, and corners with 6 Mg (Mg–F–Mg 176 to 180°).", "No moments survive from a start with parallel spins.", "The band gap is direct, at X. The valence bands are as high at R, to within 0.01 eV."]}, "run_times": {"relaxation_and_ground_state": ["Our DFT code, r²SCAN single point, 2 runs (10 atoms): 5 s (75 k-points) and 6 s (64 k-points, spin-polarised) on 4 vCPUs (Intel Xeon).", "Our DFT code, r²SCAN relaxation, 2 runs (10 atoms): 8 s (294 k-points, 2 steps) and 13 s (64 k-points, 7 steps) on 4 vCPUs (Intel Xeon).", "Our DFT code, r²SCAN single point with band energies, 2 runs (10 atoms, 64 k-points): 8 s (bands at 26 k-points) and 10 s (bands at 75 k-points) on 4 vCPUs (Intel Xeon).", "Our DFT code, r²SCAN+SOC single point with band energies (10 atoms, 75 k-points, bands at 11 k-points): 11 s on 4 vCPUs (Intel Xeon).", "Our DFT code, r²SCAN+SOC single point with band energies (10 atoms, 75 k-points, with a search for the band edges over many further k-points): 5 s on 16 vCPUs (Intel Xeon).", "Together these used 5.4 vCPU-minutes."]}}